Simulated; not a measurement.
{"formula": "Ba2FeScO5", "space_group": "P2_1/m", "property": "relaxed structure and formation energy", "method": {"name": "r²SCAN+U (U = 2.5 eV on Fe)", "program": "dft", "known_error": "On oxides and halides with a U in our tests, it missed measured formation enthalpies by 0.03 eV per atom and volumes by 1% on average. Its competing phases and elements may have used any of our builds. Put on one zero, their energies agreed within 0.13 meV per atom in nine of ten, but about one magnetic run in fifty ended in another state."}, "notes": ["The hull is built from a list of measured and predicted phases of these elements, in the same method. Most of those were relaxed by a learned potential and then loosely by DFT, which in a few left the potential's cell as it was.", "The energies of the metals with a U, and of O₂, F₂ and Cl₂, each have a shift that is fitted to measured formation enthalpies.", "A label such as Ba1 counts that element's sites, in the structure's order.", "The formation energy is relative to bcc Ba, Fe's fitted energy, hcp Sc (ferromagnetic in r²SCAN, unlike the real metal; the moments lower that metal by about 40 meV per Sc atom) and O₂'s fitted energy.", "Our list of phases has no other structure of this formula, so none was compared.", "Its gap is called direct or indirect in the zone of the magnetic cell, which is twice as large as the crystal's primitive cell and folds its bands.", "In our tests on oxides, the gap in r²SCAN with a U missed measured ones by 0.5 eV on average, and was about as often too wide as too narrow.", "r²SCAN+U can choose the wrong magnetic order, or give one to a crystal that really has none."], "values": {"formation_energy_eV_per_atom": -2.97, "energy_above_hull_meV_per_atom": 0, "band_gap_eV": 2.93, "gap_is_direct": false, "least_direct_gap_eV": 2.98, "density_g_per_cm3": 5.43, "volume_Å3_per_atom": 15.49, "magnetic_order": "antiferromagnetic", "kind_of_order_is_decided_in_this_method": true, "net_moment_μB_per_formula_unit": 0.0, "dimensions_of_bonding": 3, "is_polar": false, "nearest_neighbours_Å": {"Fe–O": 1.86, "Sc–O": 2.04, "Ba–O": 2.64}, "neighbours": {"Ba1": "9 O at 2.71 to 2.98 Å [1 more O at 3.71 Å]", "Ba2": "10 O at 2.64 to 3.24 Å and 1 Fe at 3.22 Å", "Fe": "4 O (1 at 1.86, 1 at 1.87 and 2 at 1.89 Å) [FeO₄ tetrahedron, angles 104 to 127°]", "Sc": "6 O at 2.04 to 2.24 Å [ScO₆ octahedron, uneven bonds, angles 85 to 95°]", "O1": "2 Sc at 2.04 Å (180° apart) and 4 Ba (2 at 2.83 and 2 at 2.85 Å)", "O2 and O4": "1 Fe at 1.87 to 1.89 Å, 1 Sc at 2.13 to 2.20 Å (Fe–O–Sc 156 to 170°) and 4 Ba at 2.71 to 3.24 Å", "O3": "1 Fe at 1.86 Å, 1 Sc at 2.24 Å (Fe–O–Sc 139°) and 3 Ba (1 at 2.64 and 2 at 2.98 Å)"}, "shortest_distances_of_other_pairs_Å": {"Ba–Sc": 3.47, "Fe–Sc": 3.85, "Ba–Ba": 3.85}, "lowest_mixture_of_other_formulas": [{"formula": "Ba3Sc4O9", "space_group": "R-3", "share_of_atoms": 0.444, "formation_energy_eV_per_atom": -3.605, "structure_is_by_analogy": true}, {"formula": "Ba3Fe2O6", "space_group": "I4/mmm", "share_of_atoms": 0.306, "formation_energy_eV_per_atom": -2.464, "structure_is_by_analogy": true}, {"formula": "Ba2Fe2O5", "space_group": "P2_1/c", "share_of_atoms": 0.25, "formation_energy_eV_per_atom": -2.365, "structure_is_from": "the Materials Project"}], "energy_above_that_mixture_meV_per_atom": -24}, "structure": {"cell": {"a": 7.171, "b": 5.888, "c": 7.311, "beta": 115.43}, "sites": [["Ba", "2e", 0.1383, 0.25, 0.3659], ["Ba", "2e", 0.6263, 0.25, 0.8837], ["Fe", "2e", 0.6673, 0.25, 0.3403], ["Sc", "2e", 0.1079, 0.25, 0.8786], ["O", "2a", 0, 0, 0], ["O", "2e", 0.384, 0.25, 0.1695], ["O", "2e", 0.791, 0.25, 0.6225], ["O", "4f", 0.2297, 0.004, 0.7445]], "relaxed_in": "r²SCAN+U (U = 2.5 eV on Fe)", "before_relaxation": {"source": "a guess, made by putting other elements into another crystal's structure, and relaxing or resizing it with learned potentials", "space_group": "P2_1/m", "cell": {"a": 7.166, "b": 5.889, "c": 7.307, "beta": 115.73}, "sites": [["Ba", "2e", 0.1378, 0.25, 0.3677], ["Ba", "2e", 0.6254, 0.25, 0.8804], ["Fe", "2e", 0.6673, 0.25, 0.3395], ["Sc", "2e", 0.1087, 0.25, 0.8792], ["O", "2a", 0, 0, 0], ["O", "2e", 0.3843, 0.25, 0.1736], ["O", "2e", 0.7946, 0.25, 0.6209], ["O", "4f", 0.2327, 0.0039, 0.7463]]}}, "notes_on_the_results": {"notes": ["DFT reaches this structure both by itself and after a learned potential has taken the relaxation's first steps. No distortion of lower symmetry was looked for, except any that an order of spins or orbitals brings, so the crystal may be unstable against one.", "Through its 9 O, Ba1 shares faces with 3 Ba and 3 Sc, edges with 3 Ba, 3 Fe and 1 Sc, and corners with 9 Ba and 1 Fe. Through its 10 O, Ba2 shares faces with 5 Ba, 1 Fe and 4 Sc, edges with 1 Ba and 2 Fe, and corners with 9 Ba and 1 Fe. Through its 4 O, Fe shares a face with 1 Ba, edges with 5 Ba, and corners with 2 Ba and 4 Sc. Through its 6 O, Sc shares faces with 7 Ba, an edge with 1 Ba, and corners with 4 Fe and 2 Sc (Sc–O–Sc 180°).", "The relaxed crystal is itself among the listed phases, one built by analogy with a form of Ba₂YFeO₅.", "Occupations of the d shells' natural orbitals, out of 1 for each spin, with U = 2.5 eV on Fe: Fe, majority 1.00 × 2, 0.99 × 3 and minority 0.25, 0.23, 0.20, 0.15, 0.14."]}, "run_times": {"relaxation_and_ground_state": ["The learned potential PET-OMat, first guess at the structure, which DFT may not use (18 atoms): 13 s on 4 vCPUs (Intel Xeon).", "r²SCAN+U single point, 10 runs (18 atoms): from 10 s (36 k-points, light settings) to 40 s (36 k-points, spin-polarised) on 4 vCPUs, summing to 3.1 min.", "r²SCAN+U single point, 14 runs (spin-polarised): from 13 s (36 atoms, 18 k-points, light settings) to 47 s (36 atoms, 90 k-points) on 16 vCPUs, summing to 5.0 min.", "r²SCAN+U relaxation, 2 runs (18 atoms, spin-polarised): 12 s (24 k-points, 4 steps) and 19 s (36 k-points, 8 steps) on 16 vCPUs (AMD EPYC).", "r²SCAN+U single point with band energies, 3 runs (36 atoms, 90 k-points, spin-polarised): from 52 s (bands at 15 k-points) to 84 s (bands at 77 k-points) on 16 vCPUs (AMD EPYC), summing to 3.4 min.", "Together these used 2.6 vCPU-hours."]}}